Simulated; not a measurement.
{"formula": "Fe3Ge", "space_group": "Fm-3m", "property": "surface energy and work function", "of": {"face": "(1 1 1)", "termination": "half a plane of Ge, with Fe at 0.83 Å beneath it as cut"}, "method": {"name": "r²SCAN on a slab", "program": "dft", "known_error": "In our r²SCAN tests on four faces of Fe and Ni, work functions were 0.25 to 1.0 eV too low, and Fe's mean surface energy matched measurement; other magnets' are untested."}, "notes": ["The slab was started in the crystal's magnetic order, and no other was tried at the face.", "The surface stress is rough: in our test on one face of a metal, it went from 0.8 to 1.9 N/m with the mesh and the thickness.", "The moments are sizes, for each element's outermost atoms, however deep those lie. Each is within a sphere whose radius is about 0.4 of its atom's shortest bond, so a change in that bond at the face changes the value by that alone.", "The cut leaves half of one plane on each side, and a face that ends in a whole plane can have very different values.", "The cut breaks 48.8 Fe–Ge (2.49 to 2.88 Å) and 34.9 Fe–Fe (2.49 to 2.88 Å) bonds per nm², for the two new faces together.", "The slab is bare and stoichiometric. A learned potential (PET-OMat) chose its cut and starting positions, from which r²SCAN relaxed it. A reconstruction may have been missed, and no other thickness was tried.", "The remaining notes are on the crystal's structure and ground state.", "A real form can lie above another if it is made at high pressure or temperature. DFT can also misrank two forms, as r²SCAN puts rutile above anatase, and hcp Co above bcc.", "r²SCAN puts the magnetic metals Cr, Fe and Co too low in energy beside many of their compounds, so one that has been made can seem unstable, most of all where that element is among its competing phases.", "r²SCAN can give a metal moments that are too large, or that the real one lacks, and can choose the wrong order."], "values": {"surface_energy_J_per_m2": 1.85, "work_function_eV": 4.55, "tensile_surface_stress_averaged_over_directions_N_per_m": 1.5, "outer_atoms_move_out_from_slab_middle_A": {"Ge": -0.15}, "moment_within_spheres_of_topmost_atoms_μB": {"Fe": 3.02}, "their_moment_within_spheres_in_the_crystal_μB": {"Fe": 2.41}}, "structure": {"cell": {"a": 5.753}, "sites": [["Fe", "4a", 0, 0, 0], ["Fe", "8c", 0.25, 0.25, 0.25], ["Ge", "4b", 0.5, 0.5, 0.5]], "relaxed_in": "r²SCAN", "starting_structure": "a calculated one from the Materials Project", "slab": {"atoms": 32, "thickness_A": 13.3, "surface_cell": {"a": 4.07, "b": 7.05, "gamma": 90.0}}}, "ground_state": {"method": "r²SCAN", "program": "dft", "energy_above_hull_meV_per_atom": 65, "magnetic_order": "ferromagnetic"}, "notes_on_the_results": {"notes": ["Another cut of this face gives 1.95 J/m², as the mean of its two sides.", "Another cut of this face gives 1.91 J/m², as the mean of its two sides.", "The remaining notes are on the crystal's structure and ground state.", "The crystal lies 65 meV per atom above another structure of this formula, one from the Materials Project in space group Pm-3m."]}, "run_times": {"this_property": ["The learned potential PET-OMat, first guess at the structure, which DFT may not use (4 atoms): 7 s on 4 vCPUs (AMD EPYC).", "The learned potential PET-OMat, screening and relaxations of candidate slabs, 3 runs (at most 96 atoms): from 14 s (1 face) to 48 s (7 faces) on 16 vCPUs, summing to 92 s.", "r²SCAN relaxation in a fixed cell, 6 runs (spin-polarised, cell with vacuum): from 82 s (16 atoms, 81 k-points, 4 steps) to 14 min (32 atoms, 54 k-points, 6 steps) on 16 vCPUs, summing to 49 min.", "r²SCAN single point, 8 runs (spin-polarised): from 90 s (16 atoms, 196 k-points, cell with vacuum) to 13 min (32 atoms, 112 k-points, cell with vacuum) on 16 vCPUs, summing to 45 min.", "r²SCAN single point, 3 runs (4 atoms, spin-polarised): from 1.9 min (4,508 k-points) to 7.0 min (4,480 k-points) on 4 vCPUs (AMD EPYC), summing to 11 min.", "Together these used 26 vCPU-hours.", "These runs were for 6 cuts of its faces together."]}}